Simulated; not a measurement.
{"formula": "SrNi2P2", "space_group": "I4/mmm", "property": "Bader charges", "method": {"name": "r²SCAN, with Bader's analysis of the density", "program": "our DFT code", "known_error": "In our tests on over 100 crystals, our DFT code's and VASP's mean charges of an element differed by 0.01 e in the median, and by about 0.3 e at most, in perchlorates, where our DFT code's match a calculation with all the electrons."}, "notes": ["A Bader charge is not an oxidation state: in a salt it's usually smaller, and in an alloy it also counts how the atoms share the space.", "Our own script averages the atoms' charges, and gives any maximum of the density on a bond between two like atoms of a non-metal or metalloid to those atoms.", "Electrons between the atoms, as in an electride, count as an atom's unless the density has a maximum there."], "values": {"mean_charges_e": {"Sr": 1.43, "Ni": 0.09, "P": -0.8}, "mean_basin_volumes_Å3": {"Sr": 18.0, "Ni": 12.2, "P": 20.7}}, "structure": {"cell": {"a": 3.887, "c": 11.105}, "sites": [["Sr", "2a", 0, 0, 0], ["Ni", "4d", 0, 0.5, 0.25], ["P", "4e", 0, 0, 0.3485]], "relaxed_in": "r²SCAN", "starting_structure": "a calculated one from the Materials Project"}, "ground_state": {"method": "r²SCAN", "program": "our DFT code", "energy_above_hull_meV_per_atom": 0, "magnetic_order": "none"}, "notes_on_the_results": {"notes": ["The remaining notes are on the crystal's structure and ground state.", "The crystal's relaxation began in space group Immm with 15 atoms in the primitive cell, and ended within 0.03 Å of the higher symmetry of space group I4/mmm."]}, "run_times": {"this_property": ["Our DFT code, r²SCAN single point with Bader charges (5 atoms, 972 k-points): 12 s on 4 vCPUs (AMD EPYC)."]}}